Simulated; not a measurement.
{"material": "NbCrN on InGaP₂(001)", "family": "metallic compounds on III–V and II–VI semiconductors", "design": {"semiconductor": "InGaP2", "face": "(001)", "contact": "NbCrN"}, "name": "NbCrN on InGaP₂(001)", "semiconductor": "InGaP2", "semiconductor_face": "(001)", "contact": "NbCrN", "contact_structure": "relaxed from COD 1528599", "contact_space_group": "P4/nmm", "spin": "none, so any magnetic order is left out", "terminating_element": null, "segregated_element": null, "method": "Periodic cells of alternating semiconductor and contact, each with two interfaces and its own orientation of the contact, which takes the strain. The learned potential PET-MAD chose each cell's endings and arrangement. Our DFT code then relaxed all but the semiconductor's middle in r²SCAN (PAW, 480 eV). A barrier joins r²SCAN's Fermi level to the bulk's HSE06 band edges through the electrostatic potential in that middle, with spin–orbit coupling in the valence edge. It and the interface energy are means of the cell's two interfaces. The interface energy is against the bulk semiconductor and the strained contact, whose strain energy is the learned potential's, at the chemical potentials given, which are in the middle of any range that is left free, and against the pure element for any added atoms. That with no reservoir has each cell at the potentials that favour it least, of those that the two crystals allow with the difference between the two mixed elements held as given. A relaxation has settled once its forces are under 0.12 eV/Å and the next step promises under 0.03 eV, or once they are under 0.35 eV/Å and two steps have gained under 0.03 eV.", "check_against_measurements": {"summary": "This method failed its comparison with measurements on such contacts. Against 47 published barriers of cleanly laid contacts on III–V crystals, nearly all pure metals and two on an antimony-covered face, it was 0.30 eV off (root mean square), and 0.19 eV too low on average. The difference between two contacts on one crystal was 0.22 eV off, which is worse than the 0.17 eV of predicting none, though the difference between two semiconductors under one metal did beat that. These compounds, the ordered alloys and interface energies are unchecked. So these values are this method's, and aren't known to be a real contact's.", "properties": {}}, "notes": ["with one cell, the barrier is that of the arrangement found, and another search could give a different one", "every interface is clean and at 0 K; the search lets the outer 3 to 4 Å of each crystal mix, which for a reactive metal can take up most or all of the contact, as that may be only 11 Å thick", "the search is short and can miss the lowest arrangement, and the barriers have no image lowering or band bending", "the k-mesh is shifted to leave out the zone's centre, so states at a band's very edge aren't sampled; a negative barrier means that the Fermi level lies in the band, and its size is rough", "VASP supplied the band edges' small steps from the k-mesh to the true extrema, and the spin–orbit shift", "the two mixed elements' chemical potentials differ as the energies of formation of InP and GaP do, or as nearly as the contact allows", "InGaP₂ is an ordered crystal, which stands for the alloy with equal parts"], "caution": "Some of these results are doubtful; see the notes after them.", "electron_barrier_eV": 0.74, "hole_barrier_eV": 0.99, "hse06_band_gap_eV": 1.73, "interface_energy_J_per_m2": 0.29, "interface_energy_with_no_reservoir_J_per_m2": 2.21, "values_are": "means over the cells", "cells_without_a_result": 0, "barrier_standard_error_eV": 0.14, "barrier_standard_error_is": "from the 0.14 eV by which such a contact's cells usually scatter", "chemical_potentials_against_the_elements_eV": {"In": -0.35, "Ga": -0.64, "P": -0.35, "Nb": -0.89, "Cr": -0.89, "N": -0.89}, "cells": [{"contact_face": "(001)", "contact_strains_percent": [-0.9, -0.9], "area_angstrom2": 80.1, "formula": "Cr36Ga20In20N54Nb54P49", "electron_barrier_eV": 0.74, "hole_barrier_eV": 0.99, "interface_energy_J_per_m2": 0.29, "rough_electron_barriers_at_the_semiconductors_upper_and_lower_faces_from_the_field_in_its_middle_eV": [0.65, 0.83], "k_mesh": [4, 4, 1], "largest_force_eV_per_angstrom": 0.122, "relaxation_settled": true, "thickest_mixed_layer_angstrom": 0.0, "contact_atoms": 144, "contact_atoms_over_3.6_angstrom_from_the_semiconductors": 108, "structure_from_the_learned_potential": {"lattice_angstrom": [[4.002, 8.004, 0.0], [-8.004, 4.002, 0.0], [-2.971, -1.778, 45.44]], "species": ["Nb", "Nb", "Nb", "Nb", "Nb", "Nb", "Nb", "Nb", "Nb", "N", "N", "N", "N", "N", "N", "N", "N", "N", "N", "N", "N", "N", "N", "N", "N", "N", "Nb", "Nb", "N", "Nb", "Nb", "Nb", "Nb", "Nb", "Nb", "Nb", "P", "P", "P", "P", "P", "P", "P", "In", "In", "In", "In", "In", "P", "P", "P", "P", "P", "Ga", "Ga", "Ga", "Ga", "Ga", "P", "P", "P", "P", "P", "In", "In", "In", "In", "In", "P", "P", "P", "P", "P", "Ga", "Ga", "Ga", "Ga", "Ga", "P", "P", "P", "P", "P", "In", "In", "In", "In", "In", "P", "P", "P", "P", "P", "Ga", "Ga", "Ga", "Ga", "Ga", "P", "P", "P", "P", "P", "In", "In", "In", "In", "In", "P", "P", "P", "P", "P", "Ga", "Ga", "Ga", "Ga", "Ga", "P", "P", "P", "P", "P", "P", "P", "Nb", "Nb", "Nb", "Nb", "Nb", "Nb", "Nb", "Nb", "Nb", "N", "N", "N", "N", "N", "N", "N", "N", "N", "N", "N", "N", "N", "N", "N", "N", "N", "N", "Nb", "Nb", "Nb", "Nb", "Nb", "Nb", "Nb", "Nb", "Nb", "Cr", "Cr", "Cr", "Cr", "Cr", "Cr", "Cr", "Cr", "Cr", "Cr", "Cr", "Cr", "Cr", "Cr", "Cr", "Cr", "Cr", "Cr", "Nb", "Nb", "Nb", "Nb", "Nb", "Nb", "Nb", "Nb", "Nb", "N", "N", "N", "N", "N", "N", "N", "N", "N", "N", "N", "N", "N", "N", "N", "N", "N", "N", "Nb", "Nb", "Nb", "Nb", "Nb", "Nb", "Nb", "Nb", "Nb", "Cr", "Cr", "Cr", "Cr", "Cr", "Cr", "Cr", "Cr", "Cr", "Cr", "Cr", "Cr", "Cr", "Cr", "Cr", "Cr", "Cr", "Cr"], "cartesian_positions_angstrom": [[-3.656, 7.91, -16.584], [3.023, 7.95, -16.512], [-5.003, 5.246, -16.532], [-2.304, 3.872, -16.53], [-0.967, 6.57, -16.513], [-2.27, 10.569, -16.498], [1.65, 5.212, -16.485], [0.342, 2.592, -16.47], [0.331, 9.283, -16.466], [-4.312, 3.264, -16.326], [-4.327, 9.928, -16.292], [-2.978, 5.894, -16.303], [-5.658, 7.239, -16.299], [-0.328, 4.573, -16.297], [-1.65, 1.9, -16.274], [-1.648, 8.561, -16.283], [-6.984, 4.576, -16.228], [1.022, 7.256, -16.214], [-3.666, 7.905, -14.464], [-2.308, 3.838, -14.304], [-4.996, 5.26, -14.25], [-2.241, 10.564, -14.23], [1.633, 5.227, -14.161], [3.042, 7.956, -14.157], [0.272, 9.326, -14.135], [-0.964, 6.522, -14.13], [-4.306, 9.91, -14.133], [-2.981, 5.899, -14.114], [0.34, 2.598, -14.078], [0.998, 7.269, -14.014], [-6.953, 4.566, -13.883], [-1.772, 8.532, -13.591], [-5.576, 7.356, -13.541], [-1.736, 1.897, -13.529], [-4.3, 3.326, -13.472], [-0.34, 4.468, -13.451], [-3.707, 9.047, -11.873], [-3.646, 6.888, -11.881], [-2.247, 3.772, -11.714], [-6.006, 4.039, -11.594], [1.404, 8.054, -11.513], [1.169, 4.022, -11.44], [-0.793, 8.142, -11.306], [-5.988, 6.017, -9.986], [2.005, 5.981, -9.98], [-1.903, 6.012, -9.97], [-1.953, 10.078, -9.911], [-1.985, 2.08, -9.817], [-3.973, 6.012, -8.379], [0.047, 1.952, -8.334], [-4.004, 10.024, -8.366], [0.039, 5.984, -8.316], [-3.996, 2.058, -8.274], [-3.989, 4.057, -6.995], [-3.998, 8.009, -7.059], [-0.016, -0.026, -7.008], [0.023, 3.98, -7.027], [-0.018, 8.01, -7.025], [-6.006, 4.005, -5.713], [2.019, 3.995, -5.724], [1.986, 8.0, -5.715], [-1.978, 4.007, -5.713], [-2.015, 8.006, -5.724], [-2.001, 10.005, -4.164], [-6.003, 6.003, -4.164], [2.001, 6.003, -4.164], [-2.001, 2.001, -4.164], [-2.001, 6.003, -4.164], [0.0, 10.005, -2.616], [-4.002, 6.003, -2.616], [-4.002, 10.005, -2.616], [0.0, 2.001, -2.616], [0.0, 6.003, -2.616], [-4.002, 4.002, -1.308], [-4.002, 8.004, -1.308], [0.0, 0.0, -1.308], [0.0, 4.002, -1.308], [0.0, 8.004, -1.308], [-6.003, 4.002, 0.0], [2.001, 4.002, 0.0], [2.001, 8.004, 0.0], [-2.001, 4.002, 0.0], [-2.001, 8.004, 0.0], [-2.001, 10.005, 1.549], [-6.003, 6.003, 1.549], [2.001, 6.003, 1.549], [-2.001, 2.001, 1.549], [-2.001, 6.003, 1.549], [0.0, 10.005, 3.098], [-4.002, 6.003, 3.098], [-4.002, 10.005, 3.098], [0.0, 2.001, 3.098], [0.0, 6.003, 3.098], [-4.002, 4.002, 4.406], [-4.002, 8.004, 4.406], [0.0, 0.0, 4.406], [0.0, 4.002, 4.406], [0.0, 8.004, 4.406], [-5.995, 3.998, 5.71], [2.003, 3.976, 5.735], [1.999, 7.981, 5.706], [-2.004, 4.002, 5.712], [-2.002, 8.029, 5.718], [-2.021, 1.984, 7.224], [-1.972, 6.02, 7.232], [1.946, 5.989, 7.261], [-2.05, 10.032, 7.279], [-5.915, 5.965, 7.287], [0.02, 1.956, 8.742], [-0.025, 9.981, 8.801], [-4.079, 9.993, 8.843], [-0.032, 6.02, 8.854], [-3.896, 6.034, 8.876], [-3.64, 3.956, 10.021], [3.692, 8.022, 10.037], [0.063, 3.955, 10.053], [-0.18, 8.041, 10.207], [-3.911, 8.056, 10.234], [-1.738, 3.568, 11.437], [-5.948, 7.774, 11.509], [1.774, 7.963, 11.548], [-2.059, 8.271, 11.657], [-4.893, 4.204, 11.95], [-7.033, 4.016, 11.964], [1.247, 5.853, 12.018], [-1.394, 10.185, 13.54], [-6.575, 6.082, 13.566], [-1.332, 3.448, 13.796], [-5.382, 8.814, 13.9], [1.362, 8.774, 14.035], [-2.583, 7.532, 14.039], [0.046, 6.091, 14.235], [-3.998, 4.765, 14.262], [-3.927, 11.492, 14.282], [-0.629, 8.207, 14.288], [-1.966, 5.46, 14.307], [-4.655, 6.814, 14.315], [-0.589, 1.522, 14.318], [-3.339, 2.739, 14.329], [-3.301, 9.466, 14.356], [0.685, 4.004, 14.361], [-5.963, 4.137, 14.538], [2.079, 6.816, 14.539], [-2.625, 7.46, 16.381], [1.386, 8.798, 16.387], [-5.299, 8.798, 16.394], [-1.312, 3.471, 16.407], [0.044, 6.132, 16.409], [-3.952, 4.799, 16.447], [-3.955, 11.482, 16.472], [-1.302, 10.14, 16.488], [-6.618, 6.114, 16.505], [0.708, 4.083, 16.647], [-0.633, 8.17, 16.655], [-4.646, 6.816, 16.664], [-0.615, 1.511, 16.67], [-3.304, 2.773, 16.675], [-3.283, 9.455, 16.684], [-1.955, 5.459, 16.681], [-5.952, 4.131, 16.74], [2.056, 6.792, 16.724], [-5.292, 8.797, 18.45], [-2.624, 7.469, 18.433], [0.044, 6.132, 18.429], [-6.624, 6.141, 18.5], [-3.949, 4.803, 18.459], [-1.291, 3.465, 18.453], [-3.96, 11.472, 18.474], [-1.287, 10.128, 18.492], [1.38, 8.806, 18.442], [-3.292, 9.462, 19.728], [-0.621, 8.129, 19.718], [2.044, 6.8, 19.72], [-4.618, 6.802, 19.724], [-1.954, 5.468, 19.713], [0.711, 4.134, 19.721], [-5.956, 4.133, 19.739], [-3.284, 2.796, 19.725], [-0.626, 1.465, 19.729], [-5.291, 8.802, 21.467], [-2.621, 7.464, 21.464], [0.046, 6.133, 21.46], [-6.624, 6.133, 21.475], [-3.953, 4.8, 21.47], [-1.289, 3.467, 21.467], [-3.959, 11.468, 21.474], [-1.288, 10.133, 21.472], [1.38, 8.798, 21.467], [-3.289, 9.464, 21.778], [-0.621, 8.13, 21.772], [2.044, 6.797, 21.774], [-4.623, 6.799, 21.776], [-1.953, 5.465, 21.771], [0.712, 4.132, 21.775], [-5.957, 4.13, 21.784], [-3.289, 2.796, 21.777], [-0.622, 1.464, 21.779], [-5.292, 8.8, 23.825], [-2.624, 7.466, 23.826], [0.044, 6.132, 23.83], [-6.626, 6.135, 23.821], [-3.955, 4.8, 23.824], [-1.29, 3.465, 23.828], [-3.96, 11.468, 23.82], [-1.289, 10.132, 23.82], [1.378, 8.801, 23.825], [-3.29, 9.469, 24.128], [-0.621, 8.132, 24.135], [2.043, 6.8, 24.136], [-4.624, 6.8, 24.133], [-1.954, 5.467, 24.14], [0.711, 4.136, 24.137], [-5.957, 4.134, 24.129], [-3.29, 2.8, 24.132], [-0.622, 1.465, 24.132], [-5.291, 8.806, 25.877], [-2.62, 7.464, 25.881], [0.046, 6.134, 25.888], [-6.623, 6.136, 25.869], [-3.949, 4.802, 25.876], [-1.289, 3.473, 25.882], [-3.959, 11.469, 25.869], [-1.286, 10.136, 25.87], [1.382, 8.799, 25.878], [-3.287, 9.467, 27.109], [-0.617, 8.131, 27.136], [2.046, 6.805, 27.16], [-4.609, 6.802, 27.131], [-1.954, 5.473, 27.182], [0.712, 4.14, 27.152], [-5.952, 4.131, 27.125], [-3.283, 2.796, 27.126], [-0.633, 1.463, 27.123]]}, "structure_relaxed_in_r2scan": {"lattice_angstrom": [[4.002, 8.004, 0.0], [-8.004, 4.002, 0.0], [-3.056, -1.692, 45.25]], "species": ["Nb", "Nb", "Nb", "Nb", "Nb", "Nb", "Nb", "Nb", "Nb", "N", "N", "N", "N", "N", "N", "N", "N", "N", "N", "N", "N", "N", "N", "N", "N", "N", "Nb", "Nb", "N", "Nb", "Nb", "Nb", "Nb", "Nb", "Nb", "Nb", "P", "P", "P", "P", "P", "P", "P", "In", "In", "In", "In", "In", "P", "P", "P", "P", "P", "Ga", "Ga", "Ga", "Ga", "Ga", "P", "P", "P", "P", "P", "In", "In", "In", "In", "In", "P", "P", "P", "P", "P", "Ga", "Ga", "Ga", "Ga", "Ga", "P", "P", "P", "P", "P", "In", "In", "In", "In", "In", "P", "P", "P", "P", "P", "Ga", "Ga", "Ga", "Ga", "Ga", "P", "P", "P", "P", "P", "In", "In", "In", "In", "In", "P", "P", "P", "P", "P", "Ga", "Ga", "Ga", "Ga", "Ga", "P", "P", "P", "P", "P", "P", "P", "Nb", "Nb", "Nb", "Nb", "Nb", "Nb", "Nb", "Nb", "Nb", "N", "N", "N", "N", "N", "N", "N", "N", "N", "N", "N", "N", "N", "N", "N", "N", "N", "N", "Nb", "Nb", "Nb", "Nb", "Nb", "Nb", "Nb", "Nb", "Nb", "Cr", "Cr", "Cr", "Cr", "Cr", "Cr", "Cr", "Cr", "Cr", "Cr", "Cr", "Cr", "Cr", "Cr", "Cr", "Cr", "Cr", "Cr", "Nb", "Nb", "Nb", "Nb", "Nb", "Nb", "Nb", "Nb", "Nb", "N", "N", "N", "N", "N", "N", "N", "N", "N", "N", "N", "N", "N", "N", "N", "N", "N", "N", "Nb", "Nb", "Nb", "Nb", "Nb", "Nb", "Nb", "Nb", "Nb", "Cr", "Cr", "Cr", "Cr", "Cr", "Cr", "Cr", "Cr", "Cr", "Cr", "Cr", "Cr", "Cr", "Cr", "Cr", "Cr", "Cr", "Cr"], "cartesian_positions_angstrom": [[-3.641, 7.988, -16.523], [3.036, 8.018, -16.45], [-4.999, 5.305, -16.458], [-2.285, 3.932, -16.471], [-0.938, 6.64, -16.443], [-2.235, 10.634, -16.413], [1.672, 5.266, -16.404], [0.386, 2.68, -16.4], [0.335, 9.343, -16.405], [-4.28, 3.344, -16.223], [-4.309, 10.014, -16.223], [-2.96, 5.962, -16.279], [-5.612, 7.303, -16.198], [-0.324, 4.652, -16.197], [-1.625, 1.962, -16.13], [-1.643, 8.614, -16.175], [-6.985, 4.638, -16.172], [1.062, 7.318, -16.141], [-3.628, 7.953, -14.386], [-2.3, 3.948, -14.28], [-4.981, 5.296, -14.196], [-2.212, 10.643, -14.165], [1.675, 5.325, -14.072], [3.073, 8.005, -14.106], [0.306, 9.411, -14.108], [-0.95, 6.578, -14.12], [-4.286, 9.949, -14.064], [-2.96, 5.988, -14.054], [0.375, 2.669, -14.075], [1.002, 7.338, -13.898], [-6.936, 4.629, -13.78], [-1.687, 8.626, -13.643], [-5.558, 7.378, -13.517], [-1.67, 1.972, -13.634], [-4.261, 3.364, -13.456], [-0.307, 4.568, -13.442], [-3.673, 8.978, -11.839], [-3.802, 6.815, -11.8], [-2.235, 3.804, -11.758], [-6.004, 3.982, -11.53], [1.431, 8.04, -11.419], [1.14, 4.017, -11.412], [-0.758, 8.106, -11.368], [-5.988, 5.996, -9.992], [2.023, 5.939, -9.958], [-1.889, 6.005, -10.016], [-1.959, 10.009, -9.896], [-1.97, 2.097, -9.842], [-3.959, 6.016, -8.383], [0.04, 1.951, -8.328], [-4.001, 10.003, -8.341], [0.033, 5.971, -8.323], [-3.983, 2.061, -8.287], [-3.998, 4.062, -7.002], [-4.003, 7.99, -7.036], [-0.028, -0.024, -7.005], [0.007, 3.974, -7.026], [-0.014, 8.005, -7.041], [-6.014, 4.003, -5.714], [2.005, 3.994, -5.719], [1.976, 8.0, -5.711], [-1.989, 4.005, -5.709], [-2.006, 8.008, -5.723], [-2.001, 10.005, -4.164], [-6.003, 6.003, -4.164], [2.001, 6.003, -4.164], [-2.001, 2.001, -4.164], [-2.001, 6.003, -4.164], [0.0, 10.005, -2.616], [-4.002, 6.003, -2.616], [-4.002, 10.005, -2.616], [0.0, 2.001, -2.616], [0.0, 6.003, -2.616], [-4.002, 4.002, -1.308], [-4.002, 8.004, -1.308], [0.0, 0.0, -1.308], [0.0, 4.002, -1.308], [0.0, 8.004, -1.308], [-6.003, 4.002, 0.0], [2.001, 4.002, 0.0], [2.001, 8.004, 0.0], [-2.001, 4.002, 0.0], [-2.001, 8.004, 0.0], [-2.001, 10.005, 1.549], [-6.003, 6.003, 1.549], [2.001, 6.003, 1.549], [-2.001, 2.001, 1.549], [-2.001, 6.003, 1.549], [0.0, 10.005, 3.098], [-4.002, 6.003, 3.098], [-4.002, 10.005, 3.098], [0.0, 2.001, 3.098], [0.0, 6.003, 3.098], [-4.002, 4.002, 4.406], [-4.002, 8.004, 4.406], [0.0, 0.0, 4.406], [0.0, 4.002, 4.406], [0.0, 8.004, 4.406], [-5.993, 3.998, 5.709], [2.005, 3.994, 5.737], [1.997, 7.973, 5.696], [-2.011, 4.019, 5.708], [-2.003, 8.03, 5.722], [-2.035, 1.983, 7.199], [-1.981, 6.026, 7.259], [1.955, 6.0, 7.289], [-2.048, 10.032, 7.293], [-5.9, 5.974, 7.279], [0.009, 1.943, 8.687], [-0.011, 10.0, 8.798], [-4.062, 9.992, 8.871], [-0.033, 6.02, 8.871], [-3.913, 6.063, 8.905], [-3.61, 3.976, 10.029], [3.727, 8.038, 10.038], [0.086, 3.903, 10.017], [-0.197, 8.061, 10.216], [-3.929, 8.068, 10.318], [-1.706, 3.632, 11.432], [-6.022, 7.824, 11.53], [1.793, 8.004, 11.498], [-2.037, 8.34, 11.708], [-4.86, 4.09, 11.951], [-7.003, 4.278, 11.96], [1.313, 5.945, 12.06], [-1.377, 10.281, 13.634], [-6.67, 6.284, 13.671], [-1.38, 3.617, 13.8], [-5.376, 8.959, 14.006], [1.321, 8.898, 13.933], [-2.666, 7.646, 14.097], [-0.008, 6.274, 14.131], [-4.034, 4.926, 14.224], [-4.001, 11.629, 14.234], [-0.663, 8.368, 14.339], [-2.017, 5.617, 14.293], [-4.7, 6.923, 14.275], [-0.652, 1.691, 14.324], [-3.387, 2.855, 14.346], [-3.336, 9.642, 14.344], [0.597, 4.175, 14.316], [-6.011, 4.285, 14.508], [2.025, 6.999, 14.501], [-2.696, 7.58, 16.378], [1.35, 8.939, 16.375], [-5.34, 8.976, 16.327], [-1.377, 3.628, 16.383], [-0.014, 6.292, 16.354], [-3.992, 4.963, 16.441], [-4.035, 11.628, 16.453], [-1.36, 10.311, 16.414], [-6.672, 6.256, 16.404], [0.656, 4.244, 16.607], [-0.693, 8.334, 16.614], [-4.728, 6.966, 16.632], [-0.664, 1.675, 16.631], [-3.369, 2.902, 16.627], [-3.314, 9.608, 16.628], [-1.98, 5.6, 16.659], [-6.014, 4.276, 16.696], [1.975, 6.953, 16.701], [-5.352, 8.954, 18.398], [-2.685, 7.612, 18.402], [-0.014, 6.283, 18.398], [-6.686, 6.29, 18.438], [-4.011, 4.953, 18.423], [-1.353, 3.62, 18.421], [-4.017, 11.622, 18.436], [-1.346, 10.282, 18.443], [1.323, 8.953, 18.421], [-3.348, 9.616, 19.657], [-0.681, 8.287, 19.656], [1.98, 6.948, 19.665], [-4.685, 6.958, 19.653], [-2.012, 5.621, 19.655], [0.651, 4.284, 19.653], [-6.016, 4.286, 19.675], [-3.349, 2.946, 19.663], [-0.683, 1.621, 19.662], [-5.344, 8.964, 21.402], [-2.69, 7.608, 21.407], [-0.018, 6.289, 21.394], [-6.683, 6.279, 21.401], [-4.006, 4.96, 21.412], [-1.362, 3.621, 21.409], [-4.031, 11.621, 21.415], [-1.351, 10.292, 21.401], [1.331, 8.949, 21.412], [-3.342, 9.618, 21.703], [-0.684, 8.291, 21.7], [1.975, 6.948, 21.715], [-4.694, 6.958, 21.702], [-2.006, 5.62, 21.711], [0.652, 4.283, 21.694], [-6.017, 4.283, 21.713], [-3.357, 2.945, 21.709], [-0.678, 1.627, 21.709], [-5.341, 8.956, 23.744], [-2.693, 7.615, 23.754], [-0.018, 6.288, 23.747], [-6.686, 6.287, 23.726], [-4.005, 4.96, 23.744], [-1.359, 3.615, 23.753], [-4.031, 11.621, 23.737], [-1.35, 10.284, 23.734], [1.329, 8.957, 23.754], [-3.339, 9.628, 24.04], [-0.681, 8.286, 24.044], [1.971, 6.944, 24.053], [-4.7, 6.949, 24.046], [-2.002, 5.621, 24.063], [0.652, 4.289, 24.038], [-6.016, 4.283, 24.029], [-3.367, 2.951, 24.046], [-0.669, 1.622, 24.044], [-5.348, 8.956, 25.791], [-2.685, 7.621, 25.799], [-0.018, 6.289, 25.804], [-6.688, 6.29, 25.77], [-4.013, 4.954, 25.79], [-1.354, 3.616, 25.799], [-4.025, 11.622, 25.779], [-1.349, 10.283, 25.783], [1.317, 8.956, 25.797], [-3.352, 9.624, 27.006], [-0.682, 8.281, 27.047], [1.977, 6.952, 27.044], [-4.676, 6.954, 27.026], [-2.012, 5.621, 27.073], [0.644, 4.292, 27.04], [-6.02, 4.283, 26.999], [-3.352, 2.952, 27.021], [-0.695, 1.614, 27.013]]}}], "notes_on_the_results": {"notes": ["in cell 1 the two interfaces together are rich in the semiconductor's anions, as the search could choose among a face's endings and add atoms; a real contact with fewer to draw on could have another barrier", "the search could add or remove atoms at the chemical potentials given, as if from a reservoir, and the interface energy includes what that gained; had the two crystals been their only source, with pure elements left over or the alloy's proportions shifted, the same cells would give 2.21 J/m², or less if those elements reacted in turn", "along (001) this ordered alloy is a stack of pure planes, and the search tried only three of each face's four endings, so which parent compound's layer meets the contact, and a surplus of up to a plane, may come from that limit or from only a slight preference"]}, "run_times": ["structure search with the learned potential PET-MAD, 3 runs (196 to 233 atoms): 677 to 872 s each on 16 vCPUs (Intel Xeon).", "r²SCAN relaxation in our DFT code (233 atoms): 1,109 s on 16 vCPUs (AMD EPYC).", "r²SCAN single point in our DFT code (233 atoms): 1,457 s on 60 vCPUs (AMD EPYC)."]}